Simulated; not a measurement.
{"material": "amorphous Tb₀.₇Zr₀.₃O₁.₆₅ on GaAs", "family": "amorphous insulators on silicon, germanium and other cubic channels", "design": {"channel": "GaAs", "host": "Tb", "guest": "Zr", "share": 0.3, "nitrogen": 0}, "what": "one periodic stack of amorphous Tb₀.₇Zr₀.₃O₁.₆₅ and GaAs(001), with two interfaces", "formula": "Ga48Tb32Zr14As40O88", "method": "A stack is periodic, with two abrupt interfaces on GaAs(001), and has no native oxide, interlayer, hydrogen or fixed charge. Both of the channel's faces end in Ga. The insulator has just enough extra anions to take the electrons of the faces' cut bonds. The insulator was melted and quenched between the faces by the learned potential PET-MAD, with every mass set to 25 u, under restraints that keep the channel whole, its back bonds free of anions, the anions apart and the film unpolarised. Then r²SCAN relaxed it for up to about eight steps at one k-point, with the channel's inner planes held, and lined up the two sides by the potentials at their atoms. The insulator's edges are medians over 6 cells of the glass alone, which PET-MAD quenched and r²SCAN relaxed. They are from PBE0 with 1/ε∞ of exact exchange, in one snapshot of PET-MAD's zero-point and 300 K vibrations. The channel's edges are HSE06's at r²SCAN's lattice, with the valence edge raised as spin–orbit coupling raises r²SCAN's. The code is our DFT code, but for the channel's lattice and spin–orbit shift and the glass's ε∞, which are VASP's.", "check_against_measurements": {"summary": "This method failed its check, against internal photoemission from one group on 12 channels and photoemission from seven groups on silicon. Between channels, a change in the insulator's conduction edge over the channel's valence edge was 0.68 eV off (root mean square), where 0.5 was allowed and predicting no change gives 0.70. A change of insulator was 0.69 eV off for electrons, against 0.64, and 0.87 for holes, against 0.92. Without silica, both were about twice as far off as predicting no change. Against internal photoemission, the conduction edges of insulators other than silica lay 0.5 eV too low on silicon, on average, and 0.5 eV too high on germanium. Barriers for holes were 0.7 eV too high on average, and Al₂O₃'s and HfO₂'s on silicon 0.9 to 2.3 eV too high. Nine of the alloy channels weren't compared, SiGe among them. The channel's gap, which the barrier for electrons subtracts, is unchecked, as are the density, the permittivity and the bonds.", "properties": {}}, "known_limit": "Where our DFT code holds a lanthanide's 4f shell in the core, it uses pslibrary's PAW files with an added f projector. That projector was set by agreement with VASP, so a repeat in VASP isn't wholly independent.", "caveats": ["The potential feels no long-range field, and it sets where the ions near the interface end up, and so the interface's dipole. Melting eight pairs again in r²SCAN moved their mean barriers by up to 0.7 eV, and the standard errors leave that out.", "A stack has a gap if r²SCAN gives it over 0.3 eV at its one k-point. The others are averaged in, and the mean is unsound if they are the majority.", "The learned potential treated Tb as Y. DFT has Tb with its 4f shell in the core, so the edges leave out any 4f levels.", "By our own rule, a cell is partly crystallised if its cations' strongest Bragg peak is over half a perfect crystal's. Glassy ones have 0.15 to 0.4 of it, and some lie between.", "The hybrid's gaps of these glasses can miss those of real films by about 2 eV either way. Silica's is 9.9 eV against a measured 8.9 (Afanas'ev and Stesmans, 2000)."], "this_stack": {"electron_barrier_ev": 1.938, "hole_barrier_ev": 2.539, "r2scan_gap_at_one_k_point_ev": 1.734}, "mean_of_all_stacks": {"electron_barrier_ev": 1.912, "hole_barrier_ev": 2.565, "percent_with_a_gap": 100.0}, "partly_crystallised": false, "strongest_bragg_peak_of_the_cations": 0.23, "mean_atom_of_the_channel_faces": {"bonds_to_insulator_anions": 2.125, "bonds_to_insulator_cations": 0.062, "bonds_along_the_face": 0.0, "share_with_under_four_bonds": 0.0}, "largest_force_left_ev_angstrom": 0.173, "quench_ps": 13.8, "structure_from_learned_potential": {"lattice_angstrom": [[11.336, 0.0, 0.0], [0.0, 11.336, 0.0], [0.0, 0.0, 30.993]], "sites_fractional": [["Ga", 0.0336, 0.0305, 0.4698], ["Ga", 0.2325, 0.2547, 0.4547], ["Ga", 0.9712, 0.5067, 0.4578], ["Ga", 0.2629, 0.7604, 0.4662], ["Ga", 0.4991, 0.9642, 0.4632], ["Ga", 0.7767, 0.2865, 0.4573], ["Ga", 0.5324, 0.5384, 0.4587], ["Ga", 0.7398, 0.7448, 0.4533], ["As", 0.116, 0.3891, 0.4127], ["As", 0.3866, 0.1293, 0.4195], ["As", 0.128, 0.8811, 0.418], ["As", 0.3763, 0.6311, 0.4141], ["As", 0.6323, 0.3891, 0.4122], ["As", 0.888, 0.1328, 0.4175], ["As", 0.6266, 0.8792, 0.4084], ["As", 0.8723, 0.633, 0.4075], ["Ga", 0.0017, 0.2523, 0.3664], ["Ga", 0.255, 0.0039, 0.3698], ["Ga", 0.0068, 0.7604, 0.3669], ["Ga", 0.2541, 0.5047, 0.367], ["Ga", 0.5041, 0.2544, 0.3686], ["Ga", 0.7584, 0.0092, 0.3674], ["Ga", 0.4989, 0.7503, 0.3652], ["Ga", 0.7517, 0.5032, 0.3635], ["As", 0.125, 0.125, 0.3201], ["As", 0.375, 0.375, 0.3201], ["As", 0.125, 0.625, 0.3201], ["As", 0.375, 0.875, 0.3201], ["As", 0.625, 0.125, 0.3201], ["As", 0.875, 0.375, 0.3201], ["As", 0.625, 0.625, 0.3201], ["As", 0.875, 0.875, 0.3201], ["Ga", 0.0, 0.0, 0.2743], ["Ga", 0.25, 0.25, 0.2743], ["Ga", 0.0, 0.5, 0.2743], ["Ga", 0.25, 0.75, 0.2743], ["Ga", 0.5, 0.0, 0.2743], ["Ga", 0.75, 0.25, 0.2743], ["Ga", 0.5, 0.5, 0.2743], ["Ga", 0.75, 0.75, 0.2743], ["As", 0.125, 0.375, 0.2286], ["As", 0.375, 0.125, 0.2286], ["As", 0.125, 0.875, 0.2286], ["As", 0.375, 0.625, 0.2286], ["As", 0.625, 0.375, 0.2286], ["As", 0.875, 0.125, 0.2286], ["As", 0.625, 0.875, 0.2286], ["As", 0.875, 0.625, 0.2286], ["Ga", 0.0, 0.25, 0.1829], ["Ga", 0.25, 0.0, 0.1829], ["Ga", 0.0, 0.75, 0.1829], ["Ga", 0.25, 0.5, 0.1829], ["Ga", 0.5, 0.25, 0.1829], ["Ga", 0.75, 0.0, 0.1829], ["Ga", 0.5, 0.75, 0.1829], ["Ga", 0.75, 0.5, 0.1829], ["As", 0.125, 0.125, 0.1372], ["As", 0.375, 0.375, 0.1372], ["As", 0.125, 0.625, 0.1372], ["As", 0.375, 0.875, 0.1372], ["As", 0.625, 0.125, 0.1372], ["As", 0.875, 0.375, 0.1372], ["As", 0.625, 0.625, 0.1372], ["As", 0.875, 0.875, 0.1372], ["Ga", 0.9954, 0.0075, 0.091], ["Ga", 0.2465, 0.2509, 0.0902], ["Ga", 0.9969, 0.5006, 0.0886], ["Ga", 0.2477, 0.7492, 0.0934], ["Ga", 0.4988, 0.0016, 0.0899], ["Ga", 0.7509, 0.2464, 0.0907], ["Ga", 0.5025, 0.5031, 0.0917], ["Ga", 0.7516, 0.7444, 0.0897], ["As", 0.1188, 0.3708, 0.0421], ["As", 0.3734, 0.1286, 0.0432], ["As", 0.1249, 0.8788, 0.0489], ["As", 0.3812, 0.6358, 0.0475], ["As", 0.6258, 0.3744, 0.045], ["As", 0.8642, 0.1201, 0.041], ["As", 0.6223, 0.8679, 0.0445], ["As", 0.8683, 0.622, 0.0379], ["Ga", 0.9707, 0.2551, 0.9916], ["Ga", 0.2681, 0.9785, 0.0014], ["Ga", 0.9768, 0.792, 0.0016], ["Ga", 0.2821, 0.4886, 0.0061], ["Ga", 0.4822, 0.2761, 0.9996], ["Ga", 0.7484, 0.9694, 0.9946], ["Ga", 0.4848, 0.7734, 0.995], ["Ga", 0.7506, 0.4636, 0.9897], ["O", 0.7238, 0.2254, 0.7659], ["Zr", 0.797, 0.2867, 0.6172], ["Zr", 0.3286, 0.2591, 0.7388], ["O", 0.8615, 0.8705, 0.971], ["O", 0.4672, 0.9752, 0.6546], ["O", 0.9591, 0.1671, 0.9409], ["O", 0.2713, 0.6265, 0.7896], ["O", 0.5926, 0.9421, 0.7637], ["O", 0.977, 0.4119, 0.8279], ["O", 0.7458, 0.7431, 0.7807], ["O", 0.0206, 0.1857, 0.8507], ["O", 0.6562, 0.1662, 0.5864], ["Zr", 0.9174, 0.7367, 0.7635], ["O", 0.2436, 0.2087, 0.796], ["Zr", 0.6248, 0.5311, 0.6191], ["O", 0.4657, 0.6982, 0.9436], ["O", 0.9658, 0.9025, 0.7575], ["Tb", 0.1309, 0.9557, 0.7249], ["O", 0.217, 0.7214, 0.8729], ["Zr", 0.0747, 0.2874, 0.792], ["Tb", 0.8096, 0.7662, 0.6309], ["O", 0.1443, 0.1744, 0.5996], ["O", 0.3984, 0.9041, 0.9741], ["Zr", 0.2474, 0.1801, 0.5472], ["O", 0.2287, 0.4602, 0.5905], ["Zr", 0.6095, 0.3323, 0.8924], ["O", 0.4781, 0.7905, 0.574], ["Tb", 0.9509, 0.3396, 0.8928], ["Tb", 0.8113, 0.0751, 0.9021], ["Tb", 0.9132, 0.7622, 0.8977], ["O", 0.3916, 0.2484, 0.5776], ["Zr", 0.3555, 0.4566, 0.6398], ["Tb", 0.982, 0.7862, 0.5345], ["O", 0.2327, 0.5628, 0.9556], ["O", 0.4578, 0.8087, 0.7147], ["Tb", 0.6115, 0.3299, 0.7131], ["O", 0.6945, 0.4026, 0.5739], ["O", 0.9387, 0.3338, 0.7505], ["O", 0.3166, 0.6042, 0.6696], ["O", 0.0327, 0.1221, 0.7651], ["O", 0.5314, 0.2325, 0.9455], ["Zr", 0.0151, 0.0399, 0.6131], ["O", 0.9363, 0.2948, 0.6648], ["O", 0.4478, 0.3779, 0.7583], ["O", 0.7179, 0.8982, 0.585], ["O", 0.155, 0.1353, 0.4893], ["O", 0.8625, 0.4056, 0.4847], ["O", 0.6114, 0.685, 0.6539], ["Tb", 0.654, 0.7792, 0.7196], ["O", 0.9607, 0.9554, 0.8898], ["O", 0.1304, 0.7691, 0.7023], ["O", 0.8511, 0.6889, 0.6995], ["Tb", 0.652, 0.035, 0.6401], ["O", 0.3064, 0.6478, 0.5146], ["O", 0.1639, 0.8226, 0.5166], ["Tb", 0.3292, 0.7892, 0.8227], ["Tb", 0.0961, 0.5807, 0.8366], ["O", 0.8903, 0.3911, 0.9708], ["O", 0.4561, 0.521, 0.5874], ["Zr", 0.3226, 0.0758, 0.8285], ["O", 0.9943, 0.867, 0.6075], ["O", 0.7253, 0.1981, 0.6723], ["O", 0.5471, 0.1792, 0.8636], ["Tb", 0.7881, 0.3892, 0.7998], ["O", 0.5222, 0.4262, 0.6596], ["Tb", 0.2895, 0.3593, 0.9094], ["O", 0.0725, 0.5233, 0.6688], ["Tb", 0.894, 0.4862, 0.7035], ["O", 0.2333, 0.4386, 0.8475], ["O", 0.7211, 0.7415, 0.8851], ["O", 0.3629, 0.3705, 0.9796], ["O", 0.9596, 0.9947, 0.5217], ["O", 0.1907, 0.3806, 0.7481], ["O", 0.7395, 0.9027, 0.6767], ["Tb", 0.4261, 0.7692, 0.6472], ["O", 0.018, 0.0472, 0.6751], ["O", 0.8667, 0.1127, 0.5993], ["O", 0.9748, 0.5612, 0.8969], ["Tb", 0.9837, 0.9922, 0.82], ["Zr", 0.3147, 0.8478, 0.551], ["Tb", 0.0439, 0.5301, 0.9595], ["Tb", 0.1875, 0.5798, 0.7279], ["O", 0.1885, 0.9545, 0.9508], ["O", 0.4396, 0.1228, 0.7768], ["O", 0.6703, 0.4699, 0.9383], ["O", 0.2775, 0.3135, 0.6672], ["O", 0.2757, 0.0769, 0.704], ["O", 0.6475, 0.4496, 0.8439], ["Zr", 0.4361, 0.985, 0.7293], ["Tb", 0.5803, 0.6093, 0.8976], ["O", 0.6995, 0.2044, 0.5003], ["O", 0.3034, 0.9325, 0.772], ["O", 0.7593, 0.9967, 0.838], ["O", 0.9897, 0.6029, 0.5051], ["O", 0.1766, 0.984, 0.8425], ["Zr", 0.3352, 0.4911, 0.5369], ["Tb", 0.8631, 0.5135, 0.5504], ["O", 0.2574, 0.7932, 0.6093], ["O", 0.9365, 0.3651, 0.584], ["O", 0.6187, 0.6633, 0.4849], ["O", 0.453, 0.9501, 0.8534], ["Tb", 0.5683, 0.2881, 0.5424], ["Tb", 0.1147, 0.0774, 0.9063], ["Tb", 0.891, 0.1713, 0.7167], ["O", 0.3817, 0.868, 0.4859], ["O", 0.486, 0.4424, 0.5045], ["Tb", 0.3553, 0.1362, 0.6426], ["O", 0.7746, 0.2606, 0.8793], ["O", 0.1089, 0.3542, 0.9327], ["O", 0.2652, 0.3332, 0.5079], ["Tb", 0.2525, 0.7544, 0.9375], ["O", 0.6691, 0.0171, 0.9445], ["O", 0.0149, 0.5868, 0.7628], ["Tb", 0.4037, 0.4941, 0.8172], ["Tb", 0.6231, 0.1061, 0.8037], ["Zr", 0.6318, 0.7873, 0.5415], ["O", 0.4744, 0.1858, 0.6965], ["O", 0.76, 0.4504, 0.6506], ["Tb", 0.0858, 0.3613, 0.6291], ["O", 0.7991, 0.8065, 0.5048], ["O", 0.0527, 0.7285, 0.9539], ["O", 0.308, 0.0217, 0.565], ["O", 0.9503, 0.6544, 0.5921], ["O", 0.7292, 0.4675, 0.7419], ["Tb", 0.1051, 0.7012, 0.637], ["Tb", 0.7654, 0.0459, 0.5359], ["Tb", 0.4862, 0.0585, 0.9174], ["O", 0.972, 0.7539, 0.8289], ["O", 0.4557, 0.4414, 0.886], ["Tb", 0.643, 0.8298, 0.8303], ["O", 0.3049, 0.1524, 0.8915], ["O", 0.7135, 0.6492, 0.5762], ["O", 0.5991, 0.9554, 0.5109], ["O", 0.4917, 0.6833, 0.8361]]}, "structure_after_r2scan": {"lattice_angstrom": [[11.336, 0.0, 0.0], [0.0, 11.336, 0.0], [0.0, 0.0, 30.993]], "sites_fractional": [["Ga", 0.0343, 0.0226, 0.4708], ["Ga", 0.2322, 0.247, 0.4537], ["Ga", 0.9704, 0.4978, 0.4568], ["Ga", 0.2595, 0.7527, 0.4651], ["Ga", 0.4977, 0.955, 0.4626], ["Ga", 0.775, 0.2775, 0.4565], ["Ga", 0.5316, 0.533, 0.4581], ["Ga", 0.7404, 0.7412, 0.4525], ["As", 0.1173, 0.3844, 0.4125], ["As", 0.3854, 0.1236, 0.419], ["As", 0.1257, 0.8763, 0.4177], ["As", 0.3761, 0.6272, 0.4134], ["As", 0.6313, 0.3842, 0.4119], ["As", 0.889, 0.1268, 0.4173], ["As", 0.6266, 0.8756, 0.4076], ["As", 0.8726, 0.6284, 0.4072], ["Ga", 0.0007, 0.2502, 0.3664], ["Ga", 0.2524, 0.0009, 0.3697], ["Ga", 0.0051, 0.7578, 0.3667], ["Ga", 0.2533, 0.5025, 0.3667], ["Ga", 0.5021, 0.2518, 0.3686], ["Ga", 0.7578, 0.0076, 0.3674], ["Ga", 0.4977, 0.7482, 0.365], ["Ga", 0.7499, 0.5008, 0.3636], ["As", 0.125, 0.125, 0.3201], ["As", 0.375, 0.375, 0.3201], ["As", 0.125, 0.625, 0.3201], ["As", 0.375, 0.875, 0.3201], ["As", 0.625, 0.125, 0.3201], ["As", 0.875, 0.375, 0.3201], ["As", 0.625, 0.625, 0.3201], ["As", 0.875, 0.875, 0.3201], ["Ga", 0.0, 0.0, 0.2743], ["Ga", 0.25, 0.25, 0.2743], ["Ga", 0.0, 0.5, 0.2743], ["Ga", 0.25, 0.75, 0.2743], ["Ga", 0.5, 0.0, 0.2743], ["Ga", 0.75, 0.25, 0.2743], ["Ga", 0.5, 0.5, 0.2743], ["Ga", 0.75, 0.75, 0.2743], ["As", 0.125, 0.375, 0.2286], ["As", 0.375, 0.125, 0.2286], ["As", 0.125, 0.875, 0.2286], ["As", 0.375, 0.625, 0.2286], ["As", 0.625, 0.375, 0.2286], ["As", 0.875, 0.125, 0.2286], ["As", 0.625, 0.875, 0.2286], ["As", 0.875, 0.625, 0.2286], ["Ga", 0.0, 0.25, 0.1829], ["Ga", 0.25, 0.0, 0.1829], ["Ga", 0.0, 0.75, 0.1829], ["Ga", 0.25, 0.5, 0.1829], ["Ga", 0.5, 0.25, 0.1829], ["Ga", 0.75, 0.0, 0.1829], ["Ga", 0.5, 0.75, 0.1829], ["Ga", 0.75, 0.5, 0.1829], ["As", 0.125, 0.125, 0.1372], ["As", 0.375, 0.375, 0.1372], ["As", 0.125, 0.625, 0.1372], ["As", 0.375, 0.875, 0.1372], ["As", 0.625, 0.125, 0.1372], ["As", 0.875, 0.375, 0.1372], ["As", 0.625, 0.625, 0.1372], ["As", 0.875, 0.875, 0.1372], ["Ga", 0.9961, 0.0063, 0.0906], ["Ga", 0.2466, 0.2512, 0.0907], ["Ga", 0.9972, 0.4991, 0.0891], ["Ga", 0.2482, 0.7485, 0.0938], ["Ga", 0.4993, 0.0003, 0.0902], ["Ga", 0.7555, 0.2426, 0.0891], ["Ga", 0.5055, 0.4993, 0.0913], ["Ga", 0.7518, 0.7436, 0.0897], ["As", 0.1186, 0.3698, 0.0435], ["As", 0.3696, 0.1244, 0.0437], ["As", 0.1228, 0.8729, 0.0487], ["As", 0.3821, 0.6346, 0.049], ["As", 0.6251, 0.3665, 0.0429], ["As", 0.8748, 0.1205, 0.0385], ["As", 0.6251, 0.8702, 0.0453], ["As", 0.8653, 0.6147, 0.0382], ["Ga", 0.9881, 0.251, 0.9844], ["Ga", 0.2632, 0.9741, 0.0015], ["Ga", 0.9738, 0.7829, 0.0025], ["Ga", 0.2788, 0.4877, 0.0088], ["Ga", 0.4761, 0.2678, 0.9986], ["Ga", 0.7551, 0.9692, 0.995], ["Ga", 0.4811, 0.7747, 0.9987], ["Ga", 0.7512, 0.4498, 0.9868], ["O", 0.7201, 0.1967, 0.762], ["Zr", 0.7917, 0.2731, 0.6156], ["Zr", 0.3163, 0.2364, 0.7365], ["O", 0.8576, 0.8587, 0.9726], ["O", 0.4609, 0.9527, 0.6539], ["O", 0.9443, 0.1549, 0.9371], ["O", 0.2704, 0.6005, 0.7897], ["O", 0.5842, 0.9211, 0.7636], ["O", 0.977, 0.3965, 0.8247], ["O", 0.7381, 0.7174, 0.7802], ["O", 0.0101, 0.1695, 0.8481], ["O", 0.652, 0.1533, 0.5843], ["Zr", 0.9107, 0.7132, 0.7631], ["O", 0.2336, 0.186, 0.794], ["Zr", 0.623, 0.518, 0.6171], ["O", 0.4576, 0.6994, 0.9467], ["O", 0.9588, 0.877, 0.7545], ["Tb", 0.123, 0.9342, 0.722], ["O", 0.2174, 0.706, 0.8723], ["Zr", 0.0652, 0.2625, 0.7898], ["Tb", 0.811, 0.751, 0.6303], ["O", 0.142, 0.1554, 0.5976], ["O", 0.3983, 0.9045, 0.9766], ["Zr", 0.2474, 0.1703, 0.5461], ["O", 0.2236, 0.4502, 0.5892], ["Zr", 0.6041, 0.3135, 0.8907], ["O", 0.4762, 0.7758, 0.5717], ["Tb", 0.9569, 0.3312, 0.8913], ["Tb", 0.7938, 0.0742, 0.8971], ["Tb", 0.9093, 0.7509, 0.8978], ["O", 0.3853, 0.2445, 0.5794], ["Zr", 0.356, 0.4323, 0.6366], ["Tb", 0.9815, 0.774, 0.5338], ["O", 0.2291, 0.5563, 0.9573], ["O", 0.4511, 0.7883, 0.7141], ["Tb", 0.6001, 0.3093, 0.7131], ["O", 0.6906, 0.3895, 0.5719], ["O", 0.9278, 0.3084, 0.7494], ["O", 0.3126, 0.581, 0.6656], ["O", 0.0238, 0.0974, 0.7626], ["O", 0.4986, 0.2253, 0.9412], ["Zr", 0.0101, 0.0233, 0.6089], ["O", 0.9291, 0.2806, 0.6641], ["O", 0.4323, 0.36, 0.7529], ["O", 0.7149, 0.8855, 0.5847], ["O", 0.1544, 0.1285, 0.4881], ["O", 0.8617, 0.3965, 0.4831], ["O", 0.609, 0.671, 0.6524], ["Tb", 0.6507, 0.7637, 0.7182], ["O", 0.9473, 0.9425, 0.8893], ["O", 0.1335, 0.7476, 0.6985], ["O", 0.8444, 0.6715, 0.6993], ["Tb", 0.6448, 0.0208, 0.6386], ["O", 0.3018, 0.6389, 0.5127], ["O", 0.1631, 0.8173, 0.515], ["Tb", 0.3303, 0.7651, 0.8208], ["Tb", 0.0991, 0.5608, 0.8351], ["O", 0.892, 0.3835, 0.9687], ["O", 0.4532, 0.5094, 0.5859], ["Zr", 0.3091, 0.0505, 0.8264], ["O", 0.9899, 0.8499, 0.6054], ["O", 0.7176, 0.186, 0.6697], ["O", 0.5935, 0.1343, 0.8726], ["Tb", 0.7823, 0.3569, 0.7986], ["O", 0.5241, 0.4066, 0.6564], ["Tb", 0.2967, 0.3357, 0.9132], ["O", 0.0686, 0.5028, 0.6681], ["Tb", 0.8899, 0.4658, 0.7027], ["O", 0.2346, 0.4178, 0.8519], ["O", 0.7167, 0.722, 0.8862], ["O", 0.3617, 0.3718, 0.9826], ["O", 0.9633, 0.9883, 0.5236], ["O", 0.1783, 0.3574, 0.7462], ["O", 0.7371, 0.8917, 0.6764], ["Tb", 0.4222, 0.7494, 0.6454], ["O", 0.0161, 0.0305, 0.6713], ["O", 0.8602, 0.0979, 0.5991], ["O", 0.9844, 0.542, 0.8966], ["Tb", 0.9705, 0.9688, 0.8178], ["Zr", 0.3155, 0.8393, 0.5491], ["Tb", 0.0414, 0.5238, 0.9617], ["Tb", 0.1878, 0.5575, 0.726], ["O", 0.188, 0.9464, 0.95], ["O", 0.4315, 0.104, 0.7764], ["O", 0.6688, 0.4522, 0.9346], ["O", 0.2738, 0.2931, 0.6659], ["O", 0.2697, 0.0588, 0.7031], ["O", 0.5973, 0.3629, 0.8281], ["Zr", 0.4292, 0.9649, 0.7281], ["Tb", 0.5651, 0.6024, 0.9036], ["O", 0.6964, 0.1934, 0.4985], ["O", 0.2953, 0.9119, 0.7712], ["O", 0.7603, 0.976, 0.8329], ["O", 0.9899, 0.5921, 0.5043], ["O", 0.1626, 0.9646, 0.8422], ["Zr", 0.3318, 0.4832, 0.5353], ["Tb", 0.8622, 0.4994, 0.5499], ["O", 0.2559, 0.7826, 0.6065], ["O", 0.9339, 0.3452, 0.582], ["O", 0.6197, 0.6576, 0.4834], ["O", 0.4449, 0.9332, 0.8526], ["Tb", 0.5634, 0.2769, 0.5404], ["Tb", 0.1019, 0.0621, 0.9045], ["Tb", 0.8819, 0.1471, 0.7134], ["O", 0.3792, 0.8595, 0.4836], ["O", 0.4837, 0.437, 0.5031], ["Tb", 0.3493, 0.1139, 0.6404], ["O", 0.7783, 0.2737, 0.8766], ["O", 0.1094, 0.3189, 0.9401], ["O", 0.2686, 0.3225, 0.5068], ["Tb", 0.2486, 0.7467, 0.9374], ["O", 0.6688, 0.0145, 0.9468], ["O", 0.0149, 0.5691, 0.7611], ["Tb", 0.4072, 0.4655, 0.8176], ["Tb", 0.6144, 0.0878, 0.8028], ["Zr", 0.6308, 0.7758, 0.5406], ["O", 0.4713, 0.1591, 0.6949], ["O", 0.7642, 0.4445, 0.6463], ["Tb", 0.0823, 0.3413, 0.6283], ["O", 0.7991, 0.8047, 0.5038], ["O", 0.0478, 0.7199, 0.9538], ["O", 0.3167, 0.0144, 0.5627], ["O", 0.9516, 0.6369, 0.5909], ["O", 0.7237, 0.4446, 0.7415], ["Tb", 0.111, 0.6747, 0.6335], ["Tb", 0.7633, 0.0339, 0.5346], ["Tb", 0.4796, 0.0371, 0.9187], ["O", 0.9649, 0.738, 0.8283], ["O", 0.4588, 0.4337, 0.8883], ["Tb", 0.6415, 0.8087, 0.8296], ["O", 0.3053, 0.1356, 0.8873], ["O", 0.7137, 0.6375, 0.5748], ["O", 0.5949, 0.9439, 0.5108], ["O", 0.4931, 0.6594, 0.8371]]}, "definitions": "The barrier for holes is the channel's valence edge less the insulator's, and that for electrons is the insulator's conduction edge less the channel's. By our own rule, the glass's valence edge passes over one filled level for every 20 anions, which in oxides usually puts it 0.2 to 0.7 eV under the highest, and with nitrogen can put it further. Its conduction edge passes over up to as many empty levels that are spread over fewer than ten atoms.", "run_times": ["r²SCAN and HSE06 on the channel's crystal in our DFT code (8 atoms): 46 s on 16 vCPUs (Intel Xeon).", "melt, quench and vibrations of the glass with PET-MAD, 6 runs (98 atoms): 1,712 to 2,643 s each on 4 vCPUs (AMD EPYC).", "r²SCAN relaxation of the glass in our DFT code, 6 runs (98 atoms): 150 to 511 s each on 16 vCPUs (AMD EPYC, Intel Xeon).", "levels of the glass in our DFT code, once with HSE06 and twice with dielectric-dependent PBE0, 6 runs (98 atoms): 192 to 451 s each on 16 vCPUs (AMD EPYC, Intel Xeon).", "melt and quench of the insulator on the channel with PET-MAD, 10 runs (222 atoms): 500 to 1,130 s each on 16 vCPUs (AMD EPYC, Intel Xeon).", "r²SCAN relaxation of the stack in our DFT code, 10 runs (222 atoms): 287 to 617 s each on 16 vCPUs (AMD EPYC, Intel Xeon)."]}